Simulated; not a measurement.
{"formula": "Au8Al2Ge", "space_group": "C2/m", "property": "band gap", "method": {"name": "HSE06, without phonons or spin–orbit coupling", "program": "dft", "known_error": "In our tests HSE06 closed several narrow gaps, of up to 0.3 eV, and an optical one of 0.75 eV. A zero can also be false where the real crystal has a lower symmetry."}, "structure": {"cell": {"a": 14.933, "b": 3.996, "c": 6.577, "beta": 104.16}, "sites": [["Au", "4i", 0.0989, 0, 0.4792], ["Au", "4i", 0.1733, 0, 0.9439], ["Au", "4i", 0.3275, 0, 0.7347], ["Au", "4i", 0.4658, 0, 0.2552], ["Al", "4i", 0.2937, 0, 0.3224], ["Ge", "2a", 0, 0, 0]], "relaxed_in": "r²SCAN", "starting_structure": "a calculated one from the Alexandria database"}, "values": {"band_gap_eV": 0.0, "band_gap_with_spin_orbit_eV": null}, "ground_state": {"method": "r²SCAN", "program": "dft", "energy_above_hull_meV_per_atom": 70, "band_gap_eV": 0.0, "band_gap_with_spin_orbit_eV": 0.0, "magnetic_order": "none"}, "notes_on_the_results": {"notes": ["HSE06 with spin–orbit coupling wasn't run, since so plain a metal would have no gap with it either."]}, "run_times": {"this_property": ["HSE06 single point with band energies (11 atoms, 80 k-points, bands at 9 k-points): 22 s on 16 vCPUs (AMD EPYC)."]}}